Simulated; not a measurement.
{"material": "amorphous Nb₂O₅ on AlGaAs₂", "family": "amorphous insulators on silicon, germanium and other cubic channels", "design": {"channel": "AlGaAs2", "host": "Nb", "guest": null, "share": 0.4, "nitrogen": 0}, "what": "one periodic stack of amorphous Nb₂O₅ and AlGaAs₂(001), with two interfaces", "formula": "Al24Ga24Nb36As40O102", "method": "A stack is periodic, with two abrupt interfaces on AlGaAs₂(001), and has no native oxide, interlayer, hydrogen or fixed charge. Both of the channel's faces end in Al and Ga. The insulator has just enough extra anions to take the electrons of the faces' cut bonds. The channel is an unstrained, ordered cell of eight atoms, and not a random alloy. The insulator was melted and quenched between the faces by the learned potential PET-MAD, with every mass set to 25 u, under restraints that keep the channel whole, its back bonds free of anions, the anions apart and the film unpolarised. Then r²SCAN relaxed it for up to about eight steps at one k-point, with the channel's inner planes held, and lined up the two sides by the potentials at their atoms. The insulator's edges are medians over 6 cells of the glass alone, which PET-MAD quenched and r²SCAN relaxed. They are from PBE0 with 1/ε∞ of exact exchange, in one snapshot of PET-MAD's zero-point and 300 K vibrations. The channel's edges are HSE06's at r²SCAN's lattice, with the valence edge raised as spin–orbit coupling raises r²SCAN's. The code is our DFT code, but for the channel's lattice and spin–orbit shift and the glass's ε∞, which are VASP's.", "check_against_measurements": {"summary": "This method failed its check, against internal photoemission from one group on 12 channels and photoemission from seven groups on silicon. Between channels, a change in the insulator's conduction edge over the channel's valence edge was 0.68 eV off (root mean square), where 0.5 was allowed and predicting no change gives 0.70. A change of insulator was 0.69 eV off for electrons, against 0.64, and 0.87 for holes, against 0.92. Without silica, both were about twice as far off as predicting no change. Against internal photoemission, the conduction edges of insulators other than silica lay 0.5 eV too low on silicon, on average, and 0.5 eV too high on germanium. Barriers for holes were 0.7 eV too high on average, and Al₂O₃'s and HfO₂'s on silicon 0.9 to 2.3 eV too high. Nine of the alloy channels weren't compared, SiGe among them. The channel's gap, which the barrier for electrons subtracts, is unchecked, as are the density, the permittivity and the bonds.", "properties": {}}, "caveats": ["The potential feels no long-range field, and it sets where the ions near the interface end up, and so the interface's dipole. Melting eight pairs again in r²SCAN moved their mean barriers by up to 0.7 eV, and the standard errors leave that out.", "A stack has a gap if r²SCAN gives it over 0.3 eV at its one k-point. The others are averaged in, and the mean is unsound if they are the majority.", "By our own rule, a cell is partly crystallised if its cations' strongest Bragg peak is over half a perfect crystal's. Glassy ones have 0.15 to 0.4 of it, and some lie between.", "The hybrid's gaps of these glasses can miss those of real films by about 2 eV either way. Silica's is 9.9 eV against a measured 8.9 (Afanas'ev and Stesmans, 2000)."], "this_stack": {"electron_barrier_ev": -0.091, "hole_barrier_ev": 3.624, "r2scan_gap_at_one_k_point_ev": 0.973}, "mean_of_all_stacks": {"electron_barrier_ev": -0.38, "hole_barrier_ev": 3.913, "percent_with_a_gap": 60.0}, "partly_crystallised": false, "strongest_bragg_peak_of_the_cations": 0.222, "mean_atom_of_the_channel_faces": {"bonds_to_insulator_anions": 2.062, "bonds_to_insulator_cations": 0.062, "bonds_along_the_face": 0.0, "share_with_under_four_bonds": 0.062}, "largest_force_left_ev_angstrom": 0.214, "quench_ps": 14.1, "structure_from_learned_potential": {"lattice_angstrom": [[11.347, 0.0, 0.0], [0.0, 11.347, 0.0], [0.0, 0.0, 36.382]], "sites_fractional": [["Al", 0.0329, 0.0187, 0.393], ["Ga", 0.2229, 0.234, 0.3856], ["Al", 0.9797, 0.4885, 0.3962], ["Ga", 0.2731, 0.7752, 0.3853], ["Al", 0.4812, 0.9878, 0.3914], ["Ga", 0.7762, 0.2687, 0.3818], ["Al", 0.5207, 0.5246, 0.3904], ["Ga", 0.7311, 0.7271, 0.3922], ["As", 0.1152, 0.3835, 0.3518], ["As", 0.3774, 0.1284, 0.3514], ["As", 0.1244, 0.8773, 0.3501], ["As", 0.3797, 0.6253, 0.3504], ["As", 0.623, 0.3793, 0.3508], ["As", 0.8865, 0.1187, 0.3506], ["As", 0.6243, 0.8748, 0.3536], ["As", 0.8758, 0.6239, 0.3534], ["Al", 0.0018, 0.2523, 0.3117], ["Ga", 0.2519, 0.0025, 0.3121], ["Al", 0.999, 0.7482, 0.3131], ["Ga", 0.248, 0.5, 0.3129], ["Al", 0.5005, 0.2504, 0.3121], ["Ga", 0.7498, 0.9984, 0.3134], ["Al", 0.5034, 0.7529, 0.312], ["Ga", 0.7527, 0.5032, 0.3122], ["As", 0.1246, 0.125, 0.2729], ["As", 0.3754, 0.375, 0.2729], ["As", 0.1246, 0.625, 0.2729], ["As", 0.3754, 0.875, 0.2729], ["As", 0.6246, 0.125, 0.2729], ["As", 0.8754, 0.375, 0.2729], ["As", 0.6246, 0.625, 0.2729], ["As", 0.8754, 0.875, 0.2729], ["Al", 0.0, 0.0, 0.2339], ["Ga", 0.25, 0.25, 0.2339], ["Al", 0.0, 0.5, 0.2339], ["Ga", 0.25, 0.75, 0.2339], ["Al", 0.5, 0.0, 0.2339], ["Ga", 0.75, 0.25, 0.2339], ["Al", 0.5, 0.5, 0.2339], ["Ga", 0.75, 0.75, 0.2339], ["As", 0.1246, 0.375, 0.1949], ["As", 0.3754, 0.125, 0.1949], ["As", 0.1246, 0.875, 0.1949], ["As", 0.3754, 0.625, 0.1949], ["As", 0.6246, 0.375, 0.1949], ["As", 0.8754, 0.125, 0.1949], ["As", 0.6246, 0.875, 0.1949], ["As", 0.8754, 0.625, 0.1949], ["Al", 0.0, 0.25, 0.1559], ["Ga", 0.25, 0.0, 0.1559], ["Al", 0.0, 0.75, 0.1559], ["Ga", 0.25, 0.5, 0.1559], ["Al", 0.5, 0.25, 0.1559], ["Ga", 0.75, 0.0, 0.1559], ["Al", 0.5, 0.75, 0.1559], ["Ga", 0.75, 0.5, 0.1559], ["As", 0.1246, 0.125, 0.117], ["As", 0.3754, 0.375, 0.117], ["As", 0.1246, 0.625, 0.117], ["As", 0.3754, 0.875, 0.117], ["As", 0.6246, 0.125, 0.117], ["As", 0.8754, 0.375, 0.117], ["As", 0.6246, 0.625, 0.117], ["As", 0.8754, 0.875, 0.117], ["Al", 0.0017, 0.0005, 0.0789], ["Ga", 0.2473, 0.2558, 0.0763], ["Al", 0.0019, 0.5, 0.0757], ["Ga", 0.2518, 0.7446, 0.0759], ["Al", 0.492, 0.0071, 0.0785], ["Ga", 0.7404, 0.2624, 0.0773], ["Al", 0.4926, 0.5055, 0.0796], ["Ga", 0.7512, 0.7473, 0.0783], ["As", 0.123, 0.3776, 0.0335], ["As", 0.3785, 0.1358, 0.0388], ["As", 0.1209, 0.8743, 0.0392], ["As", 0.3883, 0.6301, 0.0386], ["As", 0.6076, 0.3867, 0.0385], ["As", 0.8808, 0.1401, 0.0428], ["As", 0.6173, 0.8757, 0.0422], ["As", 0.8796, 0.6322, 0.0368], ["Al", 0.0148, 0.2254, 0.9957], ["Ga", 0.2218, 0.0298, 0.0052], ["Al", 0.9735, 0.7856, 0.997], ["Ga", 0.2847, 0.4848, 0.0003], ["Al", 0.4926, 0.2555, 0.9911], ["Ga", 0.7826, 0.9761, 0.0169], ["Al", 0.5555, 0.7925, 0.984], ["Ga", 0.7145, 0.544, 0.0045], ["O", 0.8675, 0.8876, 0.9869], ["O", 0.2209, 0.5425, 0.6508], ["O", 0.3838, 0.7111, 0.8318], ["O", 0.8082, 0.7814, 0.4334], ["O", 0.5744, 0.9908, 0.8604], ["O", 0.4729, 0.7124, 0.4692], ["Nb", 0.8946, 0.8673, 0.4666], ["Nb", 0.7621, 0.3148, 0.9458], ["O", 0.0263, 0.8183, 0.6951], ["Nb", 0.3508, 0.301, 0.5907], ["Nb", 0.8991, 0.4224, 0.8173], ["O", 0.4018, 0.763, 0.755], ["Nb", 0.3922, 0.0971, 0.5163], ["O", 0.8729, 0.3805, 0.41], ["O", 0.0923, 0.3212, 0.7036], ["O", 0.2377, 0.3119, 0.4305], ["O", 0.4758, 0.6462, 0.6162], ["O", 0.7371, 0.2724, 0.8975], ["O", 0.2415, 0.3309, 0.8921], ["O", 0.3851, 0.8818, 0.4088], ["O", 0.6495, 0.6706, 0.976], ["O", 0.4543, 0.1476, 0.9566], ["O", 0.2216, 0.3719, 0.5666], ["O", 0.9766, 0.9492, 0.4312], ["Nb", 0.1003, 0.7818, 0.9119], ["O", 0.9455, 0.4163, 0.7691], ["O", 0.6057, 0.828, 0.8046], ["Nb", 0.7067, 0.9562, 0.8314], ["O", 0.2377, 0.4595, 0.8301], ["O", 0.7959, 0.2121, 0.4965], ["Nb", 0.1932, 0.3902, 0.6654], ["O", 0.9751, 0.7368, 0.7739], ["O", 0.5537, 0.2092, 0.8399], ["Nb", 0.3483, 0.8167, 0.4627], ["O", 0.2978, 0.0085, 0.5518], ["O", 0.0071, 0.5533, 0.71], ["O", 0.5519, 0.06, 0.4274], ["O", 0.0418, 0.8992, 0.828], ["O", 0.2138, 0.9955, 0.7102], ["O", 0.0413, 0.7048, 0.8708], ["O", 0.5583, 0.1126, 0.5054], ["O", 0.5119, 0.5141, 0.5149], ["Nb", 0.181, 0.8852, 0.6804], ["Nb", 0.3896, 0.6591, 0.9293], ["O", 0.9466, 0.2998, 0.5541], ["O", 0.0435, 0.734, 0.9567], ["Nb", 0.1732, 0.2943, 0.476], ["O", 0.4941, 0.3252, 0.9004], ["O", 0.4329, 0.1932, 0.5645], ["O", 0.9114, 0.6024, 0.5319], ["O", 0.1539, 0.96, 0.6321], ["Nb", 0.0845, 0.276, 0.58], ["O", 0.7041, 0.6347, 0.4852], ["Nb", 0.626, 0.3497, 0.8607], ["O", 0.2201, 0.1718, 0.5973], ["O", 0.1556, 0.3164, 0.7834], ["O", 0.36, 0.5383, 0.8849], ["O", 0.1275, 0.1991, 0.5231], ["Nb", 0.4372, 0.0929, 0.8447], ["O", 0.7888, 0.702, 0.909], ["O", 0.8459, 0.032, 0.8597], ["O", 0.0767, 0.3451, 0.6275], ["O", 0.2588, 0.4515, 0.7161], ["O", 0.0902, 0.1509, 0.8522], ["O", 0.0204, 0.1013, 0.5744], ["Nb", 0.5577, 0.5584, 0.4677], ["Nb", 0.9515, 0.7409, 0.8249], ["Nb", 0.0262, 0.5766, 0.4874], ["Nb", 0.3719, 0.4025, 0.9222], ["O", 0.1137, 0.8619, 0.5624], ["O", 0.2958, 0.9604, 0.9638], ["O", 0.5329, 0.7147, 0.906], ["Nb", 0.1855, 0.3019, 0.8435], ["O", 0.6723, 0.4165, 0.4645], ["O", 0.6705, 0.495, 0.8843], ["O", 0.1609, 0.5811, 0.7618], ["O", 0.3774, 0.3546, 0.9753], ["O", 0.2606, 0.7633, 0.9089], ["Nb", 0.6583, 0.1029, 0.4632], ["O", 0.0589, 0.9417, 0.9053], ["O", 0.6451, 0.2479, 0.9727], ["O", 0.1498, 0.445, 0.4899], ["O", 0.8106, 0.8312, 0.5183], ["O", 0.9106, 0.2704, 0.9624], ["O", 0.241, 0.7027, 0.6025], ["Nb", 0.0523, 0.6905, 0.7285], ["Nb", 0.8133, 0.3433, 0.4619], ["Nb", 0.0068, 0.0162, 0.861], ["O", 0.3266, 0.2259, 0.4941], ["O", 0.0048, 0.2455, 0.4689], ["O", 0.7122, 0.0485, 0.7945], ["Nb", 0.9603, 0.1637, 0.5149], ["O", 0.904, 0.4584, 0.4833], ["O", 0.3992, 0.542, 0.777], ["O", 0.1349, 0.1186, 0.4045], ["O", 0.016, 0.3636, 0.8463], ["O", 0.2146, 0.728, 0.713], ["O", 0.8159, 0.8137, 0.8332], ["O", 0.5562, 0.9174, 0.9542], ["Nb", 0.4996, 0.5814, 0.5654], ["O", 0.4919, 0.5228, 0.9399], ["O", 0.2709, 0.539, 0.9509], ["O", 0.3698, 0.0445, 0.8893], ["O", 0.5117, 0.4448, 0.8339], ["O", 0.2372, 0.7394, 0.4339], ["O", 0.9535, 0.0113, 0.5028], ["O", 0.3323, 0.8236, 0.6601], ["O", 0.7494, 0.4789, 0.9555], ["O", 0.463, 0.4817, 0.4334], ["Nb", 0.447, 0.8229, 0.799], ["O", 0.1318, 0.6139, 0.5315], ["Nb", 0.3795, 0.5389, 0.8306], ["O", 0.7476, 0.9767, 0.4667], ["Nb", 0.6675, 0.6185, 0.9206], ["O", 0.3763, 0.9814, 0.4794], ["O", 0.7359, 0.2135, 0.429], ["O", 0.2588, 0.803, 0.5049], ["Nb", 0.2156, 0.7316, 0.5514], ["O", 0.4123, 0.7466, 0.9709], ["O", 0.3973, 0.9816, 0.8072], ["O", 0.3144, 0.2042, 0.8318], ["O", 0.1165, 0.125, 0.9833], ["O", 0.4099, 0.6091, 0.6918], ["Nb", 0.7729, 0.6807, 0.5283], ["Nb", 0.1083, 0.4131, 0.7468], ["O", 0.3235, 0.3128, 0.6449], ["Nb", 0.3436, 0.6694, 0.6442], ["O", 0.8911, 0.5818, 0.8277], ["Nb", 0.1582, 0.0094, 0.5833], ["O", 0.6242, 0.6189, 0.4113], ["O", 0.0354, 0.5568, 0.4353], ["O", 0.6559, 0.642, 0.5655], ["O", 0.3874, 0.6819, 0.5489], ["Nb", 0.4254, 0.0045, 0.9385], ["O", 0.456, 0.4319, 0.5855], ["Nb", 0.3252, 0.6064, 0.7353], ["O", 0.7525, 0.3504, 0.8249], ["O", 0.0009, 0.7419, 0.4794]]}, "structure_after_r2scan": {"lattice_angstrom": [[11.347, 0.0, 0.0], [0.0, 11.347, 0.0], [0.0, 0.0, 36.382]], "sites_fractional": [["Al", 0.0386, 0.0258, 0.3965], ["Ga", 0.2264, 0.2341, 0.3857], ["Al", 0.9786, 0.4826, 0.3942], ["Ga", 0.2715, 0.7679, 0.3842], ["Al", 0.4798, 0.9794, 0.3908], ["Ga", 0.7744, 0.2636, 0.38], ["Al", 0.5211, 0.5196, 0.3883], ["Ga", 0.7297, 0.7226, 0.3915], ["As", 0.1162, 0.379, 0.3509], ["As", 0.3763, 0.1245, 0.352], ["As", 0.1246, 0.8808, 0.3521], ["As", 0.3786, 0.6218, 0.3494], ["As", 0.6236, 0.3754, 0.3496], ["As", 0.8901, 0.1153, 0.3514], ["As", 0.6253, 0.8713, 0.3533], ["As", 0.8757, 0.6222, 0.353], ["Al", 0.0003, 0.25, 0.3112], ["Ga", 0.2509, 0.0012, 0.3117], ["Al", 0.9996, 0.7503, 0.3133], ["Ga", 0.2471, 0.4979, 0.3119], ["Al", 0.4983, 0.2479, 0.3117], ["Ga", 0.7506, 0.9973, 0.3132], ["Al", 0.5025, 0.7515, 0.3116], ["Ga", 0.7525, 0.5022, 0.3115], ["As", 0.1246, 0.125, 0.2729], ["As", 0.3754, 0.375, 0.2729], ["As", 0.1246, 0.625, 0.2729], ["As", 0.3754, 0.875, 0.2729], ["As", 0.6246, 0.125, 0.2729], ["As", 0.8754, 0.375, 0.2729], ["As", 0.6246, 0.625, 0.2729], ["As", 0.8754, 0.875, 0.2729], ["Al", 0.0, 0.0, 0.2339], ["Ga", 0.25, 0.25, 0.2339], ["Al", 0.0, 0.5, 0.2339], ["Ga", 0.25, 0.75, 0.2339], ["Al", 0.5, 0.0, 0.2339], ["Ga", 0.75, 0.25, 0.2339], ["Al", 0.5, 0.5, 0.2339], ["Ga", 0.75, 0.75, 0.2339], ["As", 0.1246, 0.375, 0.1949], ["As", 0.3754, 0.125, 0.1949], ["As", 0.1246, 0.875, 0.1949], ["As", 0.3754, 0.625, 0.1949], ["As", 0.6246, 0.375, 0.1949], ["As", 0.8754, 0.125, 0.1949], ["As", 0.6246, 0.875, 0.1949], ["As", 0.8754, 0.625, 0.1949], ["Al", 0.0, 0.25, 0.1559], ["Ga", 0.25, 0.0, 0.1559], ["Al", 0.0, 0.75, 0.1559], ["Ga", 0.25, 0.5, 0.1559], ["Al", 0.5, 0.25, 0.1559], ["Ga", 0.75, 0.0, 0.1559], ["Al", 0.5, 0.75, 0.1559], ["Ga", 0.75, 0.5, 0.1559], ["As", 0.1246, 0.125, 0.117], ["As", 0.3754, 0.375, 0.117], ["As", 0.1246, 0.625, 0.117], ["As", 0.3754, 0.875, 0.117], ["As", 0.6246, 0.125, 0.117], ["As", 0.8754, 0.375, 0.117], ["As", 0.6246, 0.625, 0.117], ["As", 0.8754, 0.875, 0.117], ["Al", 0.0026, 0.9978, 0.0785], ["Ga", 0.2489, 0.2541, 0.0768], ["Al", 0.0029, 0.4992, 0.0757], ["Ga", 0.2531, 0.7441, 0.0761], ["Al", 0.4955, 0.0035, 0.0787], ["Ga", 0.7431, 0.2587, 0.0779], ["Al", 0.4935, 0.5048, 0.079], ["Ga", 0.7527, 0.7462, 0.0787], ["As", 0.1264, 0.3761, 0.0334], ["As", 0.3789, 0.1305, 0.0392], ["As", 0.1213, 0.8699, 0.0384], ["As", 0.3913, 0.6324, 0.0368], ["As", 0.6094, 0.3807, 0.0389], ["As", 0.88, 0.1357, 0.0422], ["As", 0.619, 0.8713, 0.0419], ["As", 0.8791, 0.6298, 0.0364], ["Al", 0.0192, 0.2207, 0.9972], ["Ga", 0.2236, 0.0255, 0.0051], ["Al", 0.9725, 0.7823, 0.9963], ["Ga", 0.2894, 0.4809, 0.0001], ["Al", 0.4983, 0.2459, 0.993], ["Ga", 0.7814, 0.9731, 0.015], ["Al", 0.5451, 0.774, 0.9868], ["Ga", 0.7153, 0.5361, 0.005], ["O", 0.8692, 0.8858, 0.9854], ["O", 0.2297, 0.5205, 0.6471], ["O", 0.4172, 0.6913, 0.8281], ["O", 0.8073, 0.7772, 0.4327], ["O", 0.5883, 0.9622, 0.8474], ["O", 0.4755, 0.6976, 0.4681], ["Nb", 0.8939, 0.8596, 0.4663], ["Nb", 0.7677, 0.3062, 0.9473], ["O", 0.0297, 0.7933, 0.6905], ["Nb", 0.3462, 0.2875, 0.5877], ["Nb", 0.911, 0.4039, 0.8152], ["O", 0.3901, 0.7472, 0.7531], ["Nb", 0.3879, 0.0829, 0.5128], ["O", 0.8722, 0.374, 0.4081], ["O", 0.0999, 0.2943, 0.7011], ["O", 0.2431, 0.3246, 0.4282], ["O", 0.4772, 0.6308, 0.6142], ["O", 0.7436, 0.2567, 0.8986], ["O", 0.2488, 0.3168, 0.8909], ["O", 0.3842, 0.872, 0.4082], ["O", 0.6448, 0.6585, 0.9757], ["O", 0.4623, 0.1388, 0.9577], ["O", 0.2181, 0.3601, 0.5645], ["O", 0.9797, 0.9457, 0.4323], ["Nb", 0.091, 0.7718, 0.9096], ["O", 0.9584, 0.397, 0.767], ["O", 0.6169, 0.819, 0.7882], ["Nb", 0.7178, 0.9423, 0.8171], ["O", 0.2557, 0.4359, 0.826], ["O", 0.7884, 0.2027, 0.4954], ["Nb", 0.1956, 0.3704, 0.6628], ["O", 0.9845, 0.7089, 0.7694], ["O", 0.5686, 0.188, 0.8413], ["Nb", 0.351, 0.7998, 0.4608], ["O", 0.2895, 0.9954, 0.5482], ["O", 0.0155, 0.5285, 0.7022], ["O", 0.5512, 0.0524, 0.4261], ["O", 0.053, 0.8772, 0.8227], ["O", 0.2119, 0.9714, 0.708], ["O", 0.0324, 0.6919, 0.8695], ["O", 0.5525, 0.1107, 0.5026], ["O", 0.5121, 0.4988, 0.5127], ["Nb", 0.1836, 0.8645, 0.6766], ["Nb", 0.38, 0.6504, 0.9249], ["O", 0.9343, 0.279, 0.5558], ["O", 0.0394, 0.728, 0.9552], ["Nb", 0.1605, 0.2734, 0.4683], ["O", 0.5017, 0.3102, 0.8997], ["O", 0.4241, 0.1811, 0.5599], ["O", 0.9157, 0.5891, 0.5305], ["O", 0.156, 0.9445, 0.6294], ["Nb", 0.0811, 0.261, 0.5778], ["O", 0.7082, 0.6212, 0.4832], ["Nb", 0.6402, 0.3307, 0.8618], ["O", 0.2146, 0.1579, 0.5937], ["O", 0.1696, 0.2898, 0.7796], ["O", 0.368, 0.5235, 0.8816], ["O", 0.1137, 0.1973, 0.5207], ["Nb", 0.4491, 0.0734, 0.8425], ["O", 0.7853, 0.6906, 0.9075], ["O", 0.8559, 0.0196, 0.8459], ["O", 0.0769, 0.3287, 0.6255], ["O", 0.2661, 0.4278, 0.7128], ["O", 0.1038, 0.1312, 0.8465], ["O", 0.0168, 0.0842, 0.5722], ["Nb", 0.561, 0.5434, 0.4655], ["Nb", 0.9587, 0.7226, 0.8198], ["Nb", 0.0271, 0.5648, 0.4853], ["Nb", 0.3865, 0.3909, 0.9234], ["O", 0.1115, 0.8432, 0.5605], ["O", 0.2982, 0.9542, 0.9636], ["O", 0.5309, 0.6981, 0.9042], ["Nb", 0.2007, 0.286, 0.8437], ["O", 0.6727, 0.4044, 0.4619], ["O", 0.6734, 0.4775, 0.8851], ["O", 0.1659, 0.5582, 0.7571], ["O", 0.3827, 0.3455, 0.9756], ["O", 0.2523, 0.751, 0.905], ["Nb", 0.6571, 0.0961, 0.4619], ["O", 0.0492, 0.9299, 0.9002], ["O", 0.6524, 0.2387, 0.9745], ["O", 0.1365, 0.4182, 0.4871], ["O", 0.8101, 0.8162, 0.5172], ["O", 0.9157, 0.2677, 0.9636], ["O", 0.2442, 0.6877, 0.6004], ["Nb", 0.0567, 0.6632, 0.7226], ["Nb", 0.8156, 0.3311, 0.4596], ["Nb", 0.0141, 0.0003, 0.8534], ["O", 0.3083, 0.1955, 0.4875], ["O", 0.9876, 0.2333, 0.4663], ["O", 0.7185, 0.0403, 0.7816], ["Nb", 0.9503, 0.1542, 0.5147], ["O", 0.9013, 0.4502, 0.4807], ["O", 0.4084, 0.5254, 0.7737], ["O", 0.1359, 0.1301, 0.413], ["O", 0.0309, 0.3478, 0.8436], ["O", 0.2173, 0.702, 0.7066], ["O", 0.8215, 0.7955, 0.8235], ["O", 0.5562, 0.9027, 0.9575], ["Nb", 0.5016, 0.5653, 0.5627], ["O", 0.495, 0.509, 0.938], ["O", 0.2757, 0.5303, 0.9489], ["O", 0.3988, 0.0223, 0.8883], ["O", 0.5264, 0.4246, 0.8314], ["O", 0.2392, 0.7229, 0.4325], ["O", 0.9492, 0.0009, 0.5031], ["O", 0.3385, 0.8086, 0.6578], ["O", 0.7507, 0.4694, 0.9559], ["O", 0.4653, 0.4711, 0.4308], ["Nb", 0.458, 0.8094, 0.7938], ["O", 0.1401, 0.5959, 0.5279], ["Nb", 0.3982, 0.5199, 0.8288], ["O", 0.7458, 0.9694, 0.467], ["Nb", 0.6655, 0.6076, 0.9207], ["O", 0.3864, 0.9606, 0.4783], ["O", 0.7365, 0.2031, 0.427], ["O", 0.2596, 0.7906, 0.5035], ["Nb", 0.2179, 0.7166, 0.5487], ["O", 0.4077, 0.7357, 0.9659], ["O", 0.3978, 0.9619, 0.8053], ["O", 0.3301, 0.1873, 0.8312], ["O", 0.1219, 0.1237, 0.9829], ["O", 0.4157, 0.5899, 0.6897], ["Nb", 0.7749, 0.6649, 0.5268], ["Nb", 0.1199, 0.3847, 0.7443], ["O", 0.3229, 0.2907, 0.642], ["Nb", 0.3466, 0.6533, 0.642], ["O", 0.9008, 0.5627, 0.825], ["Nb", 0.1537, 0.9925, 0.5803], ["O", 0.6245, 0.6116, 0.4102], ["O", 0.0366, 0.547, 0.4337], ["O", 0.6568, 0.6261, 0.5635], ["O", 0.391, 0.6693, 0.5473], ["Nb", 0.4329, 0.9943, 0.9405], ["O", 0.4524, 0.4178, 0.5832], ["Nb", 0.3304, 0.5849, 0.7327], ["O", 0.7656, 0.3339, 0.8253], ["O", 0.9983, 0.7304, 0.4783]]}, "definitions": "The barrier for holes is the channel's valence edge less the insulator's, and that for electrons is the insulator's conduction edge less the channel's. By our own rule, the glass's valence edge passes over one filled level for every 20 anions, which in oxides usually puts it 0.2 to 0.7 eV under the highest, and with nitrogen can put it further. Its conduction edge passes over up to as many empty levels that are spread over fewer than ten atoms.", "run_times": ["r²SCAN and HSE06 on the channel's crystal in our DFT code (8 atoms): 41 s on 16 vCPUs (AMD EPYC).", "melt, quench and vibrations of the glass with PET-MAD, 6 runs (98 atoms): 1,696 to 1,790 s each on 4 vCPUs (Intel Xeon).", "r²SCAN relaxation of the glass in our DFT code, 6 runs (98 atoms): 217 to 749 s each on 16 vCPUs (AMD EPYC, Intel Xeon).", "levels of the glass in our DFT code, once with HSE06 and twice with dielectric-dependent PBE0, 6 runs (98 atoms): 242 to 459 s each on 16 vCPUs (AMD EPYC).", "melt and quench of the insulator on the channel with PET-MAD, 10 runs (226 atoms): 502 to 2,036 s each on 16 vCPUs (AMD EPYC, Intel Xeon).", "r²SCAN relaxation of the stack in our DFT code, 10 runs (226 atoms): 325 to 538 s each on 16 vCPUs (AMD EPYC, Intel Xeon)."]}